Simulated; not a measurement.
{"formula": "SrOsTeO6", "space_group": "P312", "property": "band gap", "method": {"name": "HSE06, without phonons or spin–orbit coupling", "program": "dft", "known_error": "In our one test on a magnet of a 4d or 5d metal HSE06's gap was about 2 eV wider than the measured one, and in 44 magnetic insulators of 3d metals it missed by 0.7 eV on average."}, "notes": ["Whether the gap is direct is judged in the zone of the magnetic cell, which is twice as large as the crystal's primitive cell and folds its bands.", "HSE06 with spin–orbit coupling isn't set up here for magnets.", "Spin–orbit coupling, which is left out, may change this gap.", "The remaining notes are on the crystal's structure and ground state.", "The ground state's two gaps alone don't show whether spin–orbit coupling has inverted the bands.", "The magnetic orders were compared without spin–orbit coupling, which is strong on Os, and can change which is lowest.", "r²SCAN can choose the wrong magnetic order, or give one to a crystal that really has none."], "caution": "Some of these results are doubtful; see the notes after them.", "structure": {"cell": {"a": 5.301, "c": 5.33}, "sites": [["Sr", "1a", 0, 0, 0], ["Os", "1d", "1/3", "2/3", 0.5], ["Te", "1f", "2/3", "1/3", 0.5], ["O", "6l", 0.0026, 0.3722, 0.7012]], "relaxed_in": "r²SCAN", "starting_structure": "a calculated one from the Alexandria database"}, "values": {"band_gap_eV": 0.41, "gap_type": "direct", "least_direct_gap_eV": 0.41, "band_gap_with_spin_orbit_eV": null}, "ground_state": {"method": "r²SCAN", "program": "dft", "energy_above_hull_meV_per_atom": 24, "band_gap_eV": 0.53, "band_gap_with_spin_orbit_eV": 0.34, "magnetic_order": "antiferromagnetic"}, "notes_on_the_results": {"notes": ["HSE06 can hold up moments and open a false gap in a compound of a 4d or 5d metal that is really a metal, as many ruthenates and molybdates are.", "The remaining notes are on the crystal's structure and ground state.", "By the formula's charges, its Os has four 5d electrons, and in an octahedron spin–orbit coupling usually leaves such an ion with no moment (J = 0). So the real crystal may well have no moments on Os, and no order of them. In our tests K₂OsBr₆ and Ba₂YIrO₆ kept their moments even with the coupling, though both are really non-magnetic (Warzanowski et al., doi:10.1103/PhysRevB.108.125120, 2023; and Hammerath et al., arXiv:1707.06027, 2017)."]}, "run_times": {"this_property": ["HSE06 single point with band energies, 2 runs (18 atoms, 32 k-points, bands at 3 k-points, spin-polarised): 46 to 71 s each on 16 vCPUs (AMD EPYC).", "PBEsol+U single point, 2 runs (18 atoms, 12 k-points, spin-polarised): 6 s each on 4 vCPUs (AMD EPYC).", "PBEsol+U search for the lowest filling of the orbitals (18 atoms, 12 k-points, spin-polarised, light settings): 45 s on 4 vCPUs (AMD EPYC).", "Together these used 35 vCPU-minutes."]}}